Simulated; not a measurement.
{"formula": "K3Cd2F7", "space_group": "I4/mmm", "property": "electric field gradients and quadrupole couplings", "method": {"name": "r²SCAN", "program": "dft", "known_error": "In our tests on 74 crystals, 83 quadrupole couplings of various elements lay typically 10% from the measured ones, and within 25% four times in five, though small ones can be far off."}, "notes": ["The gradients are for atoms at rest. Vzz is the tensor's principal value of largest size. A coupling is the size of eQVzz/h, for the isotope's tabulated quadrupole moment Q (Stone, IAEA, INDC(NDS)-0833, 2021). A site's number counts its element's sites in the structure's order.", "The remaining notes are on the crystal's structure and ground state.", "The gap of a halide in r²SCAN is typically 25 to 35% too narrow, by our tests."], "structure": {"cell": {"a": 4.385, "c": 21.882}, "sites": [["K", "2a", 0, 0, 0], ["K", "4e", 0, 0, 0.184], ["Cd", "4e", 0, 0, 0.3992], ["F", "2b", 0, 0, 0.5], ["F", "4e", 0, 0, 0.2995], ["F", "8g", 0, 0.5, 0.0975]], "relaxed_in": "r²SCAN", "starting_structure": "a calculated one, made by putting other elements into a structure from the Materials Project or the Crystallography Open Database and relaxing it with the learned potential PET-OMat"}, "values": {"sites": {"K1": {"Vzz_1e21_V_per_m2": 0.36, "asymmetry": 0.0, "Vzz_axis": "along c", "isotope": "39K", "quadrupole_coupling_size_MHz": 0.531, "highest_NQR_line_MHz": 0.266}, "K2": {"Vzz_1e21_V_per_m2": -2.09, "asymmetry": 0.0, "Vzz_axis": "along c (towards a neighbouring F)", "isotope": "39K", "quadrupole_coupling_size_MHz": 3.05, "highest_NQR_line_MHz": 1.53}, "Cd": {"Vzz_1e21_V_per_m2": -2.12, "asymmetry": 0.0}, "F1": {"Vzz_1e21_V_per_m2": 7.44, "asymmetry": 0.0}, "F2": {"Vzz_1e21_V_per_m2": 4.13, "asymmetry": 0.0}, "F3": {"Vzz_1e21_V_per_m2": 7.08, "asymmetry": 0.09}}}, "ground_state": {"method": "r²SCAN", "program": "dft", "energy_above_hull_meV_per_atom": 21, "magnetic_order": "none"}, "run_times": {"this_property": ["r²SCAN single point with electric field gradients (12 atoms, 243 k-points): 10 s on 4 vCPUs (Intel Xeon)."]}}